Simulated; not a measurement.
{"reaction": "ZnMe(vinyl) → ZnHMe + C2H2", "what": "β-Hydride elimination from vinyl in methyl(vinyl)zinc, in the gas", "ligands": {"Me": "methyl", "vinyl": "vinyl"}, "about": "Each species is calculated as one uncharged molecule in vacuum, in its lowest form found, whatever its form in a real solid, liquid or vapour. Molecules are chosen to fill series, and some have never been made.", "series": ["β-Hydride elimination from X in ZnMeX, in the gas", "β-Hydride elimination from vinyl in Zn(vinyl)Z, in the gas"], "method": {"program": "The DFT code, in Gaussian basis sets, with all electrons and scalar relativity (X2C).", "structures": "Shapes, conformers and spins were searched with the learned potential OrbMol-v2. The lowest few of each spin were then relaxed in PBE0-D3(BJ), which also gave the harmonic vibrations. That used x2c-TZVPPall on C and H, and the energies' basis on other atoms.", "energies": "Single points on those structures, each with a search for lower electronic states, in x2c-TZVPPall (quadruple zeta from K on) with added diffuse functions, and with no counterpoise correction. Open shells are unrestricted, and so is a singlet where that lowers it. Each species has the spin that is lowest in ωB97M-V, which is the main method. ωB97M(2) is a double hybrid.", "CCSD(T)": "On restricted Hartree–Fock orbitals, in x2c-TZVPPall, plus MP2's change on going to x2c-QZVPPall with added diffuse functions. Hf to Hg instead have cc-pwCVTZ-PP and cc-pwCVQZ-PP, with core potentials. The valence is correlated, with any shells just under it, and the rest is frozen. It isn't extrapolated to a complete basis.", "thermal_terms": "An ideal gas at 1 bar, of rigid rotors with PBE0-D3(BJ)'s unscaled harmonic vibrations. The entropy of modes under about 100 cm⁻¹ is damped by Grimme's formula. Only one conformer counts, so entropies and free energies of floppy molecules are rough. All the methods share these terms, and the spin–orbit shift.", "charges_and_bond_orders": "Intrinsic charges and spin populations come from the DFT code's own form of intrinsic atomic orbitals, and bond orders are Wiberg–Mayer indices in similar orbitals.", "spin_orbit_coupling": "Only degenerate radicals' first-order lowering is counted, from their PBE0 orbitals, or for a free atom from the DFT code's built-in PBE atom."}, "check_against_measurements": "This kind of step is unchecked, as the check had no such case. On 16 measured enthalpies of reductive elimination (of H2, CH4, SiH4 or a halogen, mostly from groups 13 and 14), ωB97M-V is off by a mean of 11 kJ/mol (3.7%), and passes the marks that were set beforehand.", "check_of_the_search": "Of 139 random reactions that were searched again, with 2.5 times the effort and other random starts, 0 of 263 species and 2 of 32 saddles came out over 4 kJ/mol lower. The largest fall in a barrier was 41 kJ/mol (13%). The reaction enthalpies moved by a mean of 0.1 kJ/mol (0.04%). That leaves out 1 whose repeat hadn't ended.", "products_less_reactants": {"enthalpy_at_298_K_kJ_per_mol": {"ωB97M-V": 159.3, "PBE0-D3(BJ)": 180.0, "r²SCAN-D4": 171.8, "ωB97M(2)": 159.0, "CCSD(T)": 162.0}, "agreement": "The 5 values agree on its sign. They span 21 kJ/mol, or 13% of ωB97M-V's.", "its_parts_kJ_per_mol": {"ωB97M-V electronic energy": 178.1, "spin–orbit shift": 0.0, "PBE0-D3(BJ) zero-point energy": -21.3, "heating to 298 K": 2.4}, "PBE0-D3(BJ)_entropy_at_298_K_J_per_mol_K": 119, "ωB97M-V_Gibbs_energy_at_1_bar_kJ_per_mol": {"298 K": 124, "500 K": 98, "700 K": 71}, "D3(BJ)_dispersion's_part_of_PBE0's_value_kJ_per_mol": 5.4}, "barrier": {"path": "One step, in the reactant's spin, in which a hydrogen moves from the ligand's β carbon to the centre, through a four-membered ring. No other mechanism was searched, and one may be faster.", "search": "It's the lowest found in 16 tries with the learned potential OrbMol-v2, refined in PBE0-D3(BJ). It was followed downhill to both sides in PBE0-D3(BJ) too.", "check_against_measurements": "This reaction counts as unchecked, as the check had too few cases like it. A check on 9 measured activation energies (of β-hydride elimination from alkyls of B, Al and Ga, and of the decay of SiH4, Si2H6 and GeH4) missed its marks, as only 5 gave a saddle in PBE0. With ωB97M-V added for such saddles, 9 of the same cases give one, and ωB97M-V is off by a mean of 10 kJ/mol (6.3%), and most on Si2H6, whose saddle lies under its products. Its changes between like molecules are 83% off, and too few are clear for a verdict.", "from_the_separate_reactants_to_the_saddle_without_tunnelling": {"enthalpy_at_298_K_kJ_per_mol": {"ωB97M-V": 237.1, "PBE0-D3(BJ)": 238.1, "r²SCAN-D4": 220.6, "ωB97M(2)": 238.0, "CCSD(T)": 237.7}, "agreement": "The 5 values agree on its sign. They span 18 kJ/mol, or 7% of ωB97M-V's.", "its_parts_kJ_per_mol": {"ωB97M-V electronic energy": 255.9, "spin–orbit shift": 0.0, "PBE0-D3(BJ) zero-point energy": -18.8, "heating to 298 K": 0.0}, "PBE0-D3(BJ)_entropy_at_298_K_J_per_mol_K": -3, "ωB97M-V_Gibbs_energy_at_1_bar_kJ_per_mol": {"298 K": 238, "500 K": 238, "700 K": 237}, "D3(BJ)_dispersion's_part_of_PBE0's_value_kJ_per_mol": -1.1}, "saddle_in_PBE0-D3(BJ)": {"imaginary_wavenumber_cm⁻¹": 722, "breaking": [{"bond": "C–H", "length_Å": 1.818, "order": 0.34}, {"bond": "Zn–C", "length_Å": 2.083, "order": 0.13}], "forming": [{"bond": "Zn–H", "length_Å": 1.616, "order": 0.22}], "moving_hydrogen's_intrinsic_charge_e": -0.41, "centre's_intrinsic_charge_e": 1.34, "atoms_Å": "Zn 0.000 0.000 0.000; C -0.394 1.080 -1.551; H -0.767 0.447 -2.358; H 0.491 1.609 -1.902; H -1.170 1.809 -1.311; C -0.123 -1.301 1.680; C -1.258 -1.184 1.163; H 1.263 -0.399 0.926; H 0.585 -1.670 2.394; H -2.285 -1.486 1.235"}}, "rates": {"method": "Transition-state theory for this one path, with no tunnelling or recrossing. It's capped where the step or its reverse would outrun the collisions of hard spheres 5 Å across. It's the forward rate alone, in the high-pressure limit, so a small molecule at a reactor's pressure can be far slower, and a surface far faster. The rates aren't checked against measurements, and an error of 10 kJ/mol changes one 8-fold at 300 °C. The methods share their entropies, whose error can be tenfold too, and isn't in the spread.", "200 °C": {"log10_of_the_rate_per_s": {"ωB97M-V": -13.3, "PBE0-D3(BJ)": -13.4, "r²SCAN-D4": -11.4, "ωB97M(2)": -13.4, "CCSD(T)": -13.3}, "spread_across_methods_in_powers_of_ten": 1.9, "in_ωB97M-V": {"set_by": "the saddle", "ΔH_kJ_per_mol": 238, "log10_of_the_prefactor_of_exp(−ΔH/RT)_per_s": 13.0}}, "300 °C": {"log10_of_the_rate_per_s": {"ωB97M-V": -8.6, "PBE0-D3(BJ)": -8.7, "r²SCAN-D4": -7.1, "ωB97M(2)": -8.7, "CCSD(T)": -8.6}, "spread_across_methods_in_powers_of_ten": 1.6, "in_ωB97M-V": {"set_by": "the saddle", "ΔH_kJ_per_mol": 238, "log10_of_the_prefactor_of_exp(−ΔH/RT)_per_s": 13.1}}, "400 °C": {"log10_of_the_rate_per_s": {"ωB97M-V": -5.3, "PBE0-D3(BJ)": -5.4, "r²SCAN-D4": -4.0, "ωB97M(2)": -5.3, "CCSD(T)": -5.3}, "spread_across_methods_in_powers_of_ten": 1.4, "in_ωB97M-V": {"set_by": "the saddle", "ΔH_kJ_per_mol": 239, "log10_of_the_prefactor_of_exp(−ΔH/RT)_per_s": 13.2}}}, "species": [{"species": "ZnMe(vinyl)", "name": "methyl(vinyl)zinc", "formula": "C3H6Zn", "spin": "singlet", "starts_relaxed": {"by the learned potential": 32, "by DFT, until clearly higher": 1}, "in_PBE0-D3(BJ)": {"bonds_to_the_centre": [{"ligand": "Me", "count": 1, "distances_Å": {"Zn–C": 1.922}, "bond_order": 0.57, "relaxed_force_constant_N_per_m": 233, "ligand's_intrinsic_charge_e": -0.58}, {"ligand": "vinyl", "count": 1, "distances_Å": {"Zn–C": 1.915}, "bond_order": 0.52, "relaxed_force_constant_N_per_m": 241, "ligand's_intrinsic_charge_e": -0.6}], "angles_degrees": {"C–Zn–C": [179]}, "centre's_charge_e": {"intrinsic": 1.19, "Bader": 0.84}, "dipole_moment_D": 0.16, "highest_filled_level_eV": -7.31, "orbital_gap_eV": 6.72, "zero_point_energy_kJ_per_mol": 201.4, "entropy_at_298_K_J_per_mol_K": 334, "strongest_harmonic_infrared_bands_[cm⁻¹,km/mol]": [[614, 52], [683, 63], [991, 39], [3098, 24], [3114, 26]], "atoms_Å": "Zn 0.000 0.000 0.000; C 0.138 1.148 -1.535; H 0.003 0.588 -2.463; H 1.117 1.631 -1.577; H -0.620 1.935 -1.508; C 0.927 -1.456 2.305; C -0.115 -1.140 1.534; H 1.930 -1.082 2.117; H 0.835 -2.109 3.171; H -1.072 -1.575 1.824"}}, {"species": "ZnHMe", "name": "hydrido(methyl)zinc", "formula": "CH4Zn", "spin": "singlet", "starts_relaxed": {"by the learned potential": 24, "by DFT, until clearly higher": 3}, "in_PBE0-D3(BJ)": {"bonds_to_the_centre": [{"ligand": "H", "count": 1, "distances_Å": {"Zn–H": 1.526}, "bond_order": 0.55, "relaxed_force_constant_N_per_m": 220, "ligand's_intrinsic_charge_e": -0.51}, {"ligand": "Me", "count": 1, "distances_Å": {"Zn–C": 1.926}, "bond_order": 0.51, "relaxed_force_constant_N_per_m": 231, "ligand's_intrinsic_charge_e": -0.58}], "angles_degrees": {"C–Zn–H": [180]}, "centre's_charge_e": {"intrinsic": 1.1, "Bader": 0.77}, "dipole_moment_D": 0.49, "highest_filled_level_eV": -7.56, "orbital_gap_eV": 7.21, "zero_point_energy_kJ_per_mol": 108.8, "entropy_at_298_K_J_per_mol_K": 253, "strongest_harmonic_infrared_bands_[cm⁻¹,km/mol]": [[438, 75], [574, 15], [706, 131], [1940, 223], [3123, 22]], "atoms_Å": "Zn 0.000 0.000 0.000; H -0.489 -0.570 1.329; C 0.618 0.719 -1.676; H -0.087 0.501 -2.482; H 1.585 0.294 -1.955; H 0.734 1.804 -1.620"}}, {"species": "C2H2", "name": "acetylene", "formula": "C2H2", "smiles": "C#C", "spin": "singlet"}], "run_times": ["search over shapes, conformers and spins, with the learned potential OrbMol-v2, 3 runs (4 to 10 atoms): 14 to 35 s each on 4 vCPUs (AMD EPYC, Intel Xeon).", "PBE0-D3(BJ) relaxations and vibrations, in the DFT code, 3 runs (4 to 10 atoms): 8 to 120 s each on 4 vCPUs (AMD EPYC).", "single points in four functionals, with PBE0's charges and bond orders, in the DFT code, 4 runs (4 to 10 atoms): 18 to 98 s each on 4 vCPUs (AMD EPYC).", "CCSD(T) in a triple-zeta basis, and MP2 in a quadruple-zeta one, in the DFT code, 3 runs (6 to 10 atoms): 12 to 54 s each on 8 vCPUs (AMD EPYC).", "CCSD(T) in a triple-zeta basis, and MP2 in a quadruple-zeta one, in the DFT code (4 atoms): 8 s on 4 vCPUs (AMD EPYC).", "search for the saddle point, with the learned potential OrbMol-v2 (10 atoms): 143 s on 4 vCPUs (AMD EPYC).", "PBE0-D3(BJ) saddle search and vibrations, in the DFT code (10 atoms): 270 s on 4 vCPUs (AMD EPYC)."]}